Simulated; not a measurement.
{"formula": "ZnSO4·7H2O", "space_group": "P2_12_12_1", "property": "relaxed structure and ground state", "method": {"name": "optB86b-vdW", "program": "VASP 6.6.1", "in_general": "The crystal is relaxed with density functional theory in VASP, a plane-wave PAW code, using optB86b-vdW, a nonlocal van der Waals functional, with spin. DFT starts from a learned potential's guess (PET-MAD or PET-OMat) where that lies near the starting structure, and from the starting structure too where the guess goes far. A few collinear magnetic orders are tried wherever a moment survives, and the relaxation keeps the starting symmetry unless such an order lowers it. All this is at 0 K, for perfectly ordered crystals, without zero-point energy, spin–orbit coupling or a Hubbard U. VASP gives the energies, forces and stresses, and our own optimiser moves the atoms and the cell, with the stress corrected for the finite cutoff."}, "values": {"volume_Å3_per_atom": 8.76, "density_g_per_cm3": 2.02, "formation_energy_eV_per_atom": -1.149, "band_gap_eV": 4.92, "least_direct_gap_eV": 4.92, "magnetic_order": "none"}, "structure": {"cell": {"a": 6.686, "b": 11.826, "c": 11.972}, "sites": [["Zn", "4a", 0.0401, 0.083, 0.3956], ["H", "4a", -0.0141, 0.5162, 0.3656], ["H", "4a", 0.0132, 0.8972, 0.5257], ["H", "4a", 0.0242, 0.6379, 0.8859], ["H", "4a", 0.0518, 0.5676, 0.4818], ["H", "4a", 0.1026, 0.2679, 0.2763], ["H", "4a", 0.1335, 0.7659, 0.1985], ["H", "4a", 0.089, 0.9056, -0.0042], ["H", "4a", 0.2267, 0.5823, 0.9376], ["H", "4a", 0.163, 0.7788, 0.9642], ["H", "4a", 0.1973, 0.879, 0.4449], ["H", "4a", 0.1856, 0.4208, 0.7254], ["H", "4a", 0.1973, 0.9196, 0.7219], ["H", "4a", 0.2427, 0.5446, 0.68], ["H", "4a", 0.2549, 0.9526, 0.2465], ["S", "4a", 0.0023, 0.2227, 0.8258], ["O", "4a", -0.0005, 0.2449, 0.3317], ["O", "4a", 0.0176, 0.3495, 0.8262], ["O", "4a", 0.0659, 0.4999, 0.4338], ["O", "4a", 0.0723, 0.1766, 0.9343], ["O", "4a", 0.0656, 0.918, 0.4514], ["O", "4a", 0.1085, 0.632, 0.9538], ["O", "4a", 0.1321, 0.1773, 0.7321], ["O", "4a", 0.2082, 0.6876, 0.6947], ["O", "4a", 0.1906, 0.0287, 0.2422], ["O", "4a", 0.1864, 0.8605, 0.9512], ["O", "4a", 0.2415, 0.538, 0.1663]], "relaxed_in": "optB86b-vdW", "starting_structure": "a measured one from the Crystallography Open Database", "before_relaxation": {"space_group": "P2_12_12_1", "cell": {"a": 6.772, "b": 11.728, "c": 11.973}, "sites": [["Zn", "4a", 0.0399, 0.0777, 0.3939], ["H", "4a", 0.015, 0.518, 0.374], ["H", "4a", 0.026, 0.885, 0.496], ["H", "4a", 0.038, 0.631, 0.903], ["H", "4a", 0.06, 0.568, 0.475], ["H", "4a", 0.085, 0.254, 0.271], ["H", "4a", 0.092, 0.754, 0.193], ["H", "4a", 0.122, 0.904, 0.005], ["H", "4a", 0.176, 0.585, 0.945], ["H", "4a", 0.186, 0.81, 0.965], ["H", "4a", 0.197, 0.871, 0.432], ["H", "4a", 0.21, 0.436, 0.714], ["H", "4a", 0.216, 0.912, 0.724], ["H", "4a", 0.238, 0.542, 0.695], ["H", "4a", 0.246, 0.964, 0.25], ["S", "4a", 0.0092, 0.2266, 0.817], ["O", "4a", 0.0047, 0.2392, 0.3293], ["O", "4a", 0.0171, 0.3511, 0.814], ["O", "4a", 0.0657, 0.5097, 0.4376], ["O", "4a", 0.0737, 0.1851, 0.9247], ["O", "4a", 0.0737, 0.9147, 0.4512], ["O", "4a", 0.1091, 0.627, 0.96], ["O", "4a", 0.1369, 0.1803, 0.7287], ["O", "4a", 0.1924, 0.6886, 0.7047], ["O", "4a", 0.1939, 0.0288, 0.2485], ["O", "4a", 0.2032, 0.8642, 0.964], ["O", "4a", 0.2269, 0.5318, 0.1726]]}}, "measured": ["The calculation began from the structure of COD 9017540 (Anderson et al., Mineralogical Magazine, 2005)."], "notes_on_the_results": {"notes": ["Relaxed ZnSO₄·7H₂O: space group P2_12_12_1, 108 atoms in the primitive cell, 8.76 Å³ per atom, 2.02 g/cm³", "Neighbours: Zn has 6 O at 2.06 to 2.19 Å [ZnO₆ octahedron, angles 86 to 97°]. H1, H2, H3, H4, H6, H9, H11 and H12 have 1 O at 0.99 to 1.00 Å, and face 1 O at 1.75 to 1.87 Å (O–H···O 158 to 172°). H5, H7, H8, H10, H13 and H14 have 1 O at 0.99 to 1.00 Å, and face 1 O at 1.68 to 1.74 Å (O–H···O 170 to 176°). S has 4 O at 1.48 to 1.52 Å. O1, O5, O6, O9, O10 and O11 have 2 H at 0.99 to 1.00 Å (104 to 110° apart) and 1 Zn at 2.06 to 2.19 Å. O2, O4, O7 and O8 have 1 S at 1.48 to 1.52 Å. O3 has 2 H at 0.99 Å (106° apart).", "The strongest bonds, judged by their lengths, form separate ZnO₆H₁₂, SO₄ and H₂O groups, and the shortest contact between those is H–O at 1.68 Å. Between atoms other than H it is O–O at 2.67 Å.", "DFT ends in this structure both from the starting structure and from a learned potential's guess.", "Formation energy: −1.149 eV per atom, from hcp Zn (space group P6_3/mmc), H₂ molecules, orthorhombic S₈ (space group Fddd) and O₂ molecules.", "Magnetism: no moments survive from a start with parallel spins.", "Band gap (optB86b-vdW): 4.92 eV, direct, at Γ."]}, "run_times": {"this_calculation": ["The learned potential PET-MAD, first guess at the structure, which DFT may not use (108 atoms): 69 s on 4 vCPUs (Intel Xeon).", "VASP, optB86b-vdW single point, 2 runs (108 atoms, 8 k-points, spin-polarised, light settings): 10 to 23 min each on 32 vCPUs (AMD EPYC).", "The learned potential PET-OMat, finite-difference Hessian to precondition DFT's relaxation, 4 runs (108 atoms): 48 to 70 s each on 4 vCPUs, summing to 4.0 min.", "VASP, optB86b-vdW relaxation, 3 runs (108 atoms): from 25 min (24 k-points, 3 steps) to 47 min (8 k-points, 9 steps) on 32 vCPUs (AMD EPYC), summing to 1.9 h.", "VASP, optB86b-vdW relaxation, unconverged (108 atoms, 4 k-points, 26 steps): 68 min on 32 vCPUs (AMD EPYC).", "VASP, optB86b-vdW single point with band energies (108 atoms, 12 k-points, bands at 50 k-points): 47 min on 32 vCPUs (AMD EPYC).", "Together these used 142 vCPU-hours."]}}